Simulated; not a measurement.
{"formula": "ScCuZn3", "space_group": "P2_1/m", "property": "orbital make-up of the electronic states", "method": {"name": "r²SCAN, with Löwdin's projections of the states", "program": "our DFT code", "known_error": "In our tests on 61 crystals, our DFT code and VASP agreed within 0.05 eV on a centre and 1 point on a share nine times in ten, but another choice of orbitals often changes a share by 10 to 60% of itself, and typically moves a centre by 0.1 eV, or by 0.3 for an early metal's d and 0.7 for a metal's p."}, "notes": ["Our DFT code projects the states on free atoms' orbitals, made orthogonal by Löwdin's method, and our own script averages over energy, so counts and shares are approximate.", "A shell's centre is the mean energy of the middle 80% of its filled states, over all its element's atoms, and its marks are the means around their 10% and 90% points. Its count includes its share of the bonds, so a formally empty shell has one too.", "In our tests against measurement (in arXiv:1505.05245 and arXiv:2007.11150), r²SCAN put the d states of Zn and Cd 1.6 to 3.2 eV too high.", "Energies are from the Fermi level, and states are counted down to −12 eV, or −17 for Sc 3d and Zn 3d. A shell may have gaps between its marks, so its centre is a mean and needn't be a level. Weight in a distant band can pull a mark far out, and the centre too.", "Densities of states are of both spins, and are converged to about 5%, except beside narrow peaks and in dips. Those at the Fermi level are averaged over about 0.1 eV, so beside a steep edge they take in its tail.", "The d shell of Sc is wide enough to take in part of the neighbours' states, so its weight in the filled states and at the Fermi level can be too high."], "caution": "Some of these results are doubtful; see the notes after them.", "values": {"filled_shells": {"Sc 3d": {"electrons_per_atom": 2.2, "centre_eV": -1.75, "lower_mark_eV": -5.6, "upper_mark_eV": -0.2}, "Cu 3d": {"electrons_per_atom": 9.8, "centre_eV": -3.2, "lower_mark_eV": -4.1, "upper_mark_eV": -2.5}, "Zn 3d": {"electrons_per_atom": 10.0, "centre_eV": -7.61, "lower_mark_eV": -8.1, "upper_mark_eV": -7.1}}, "states_at_the_fermi_level_per_eV_per_atom": 0.38, "mean_states_per_eV_per_atom_in_ranges_from_the_fermi_level": {"−1.5 to 0 eV": 0.43, "−0.3 to 0 eV": 0.41, "0 to 0.3 eV": 0.39, "0 to 1.5 eV": 0.48}, "shares_at_the_fermi_level_percent": {"Sc 3d": 51, "Cu 3d": 4, "Zn 3d": 1, "the rest": 43}, "states_at_the_fermi_level_per_eV_per_atom_of_its_element": {"Sc 3d": 0.97, "Cu 3d": 0.081, "Zn 3d": 0.009}}, "structure": {"cell": {"a": 6.663, "b": 4.132, "c": 5.822, "beta": 108.15}, "sites": [["Sc", "2e", 0.2097, 0.25, 0.1708], ["Cu", "2e", 0.4431, 0.25, 0.8115], ["Zn", "2e", 0.03, 0.25, 0.6438], ["Zn", "2e", 0.6233, 0.25, 0.4932], ["Zn", "2e", 0.7739, 0.25, 0.1571]], "relaxed_in": "r²SCAN", "starting_structure": "a calculated one from the Alexandria database"}, "ground_state": {"method": "r²SCAN", "program": "our DFT code", "energy_above_hull_meV_per_atom": 57, "magnetic_order": "none"}, "notes_on_the_results": {"notes": ["Within 1.5 eV of the Fermi level the density of states, per eV and atom and averaged over about 0.1 eV, is highest (0.67) at +0.90 eV. Within 1.5 eV of the Fermi level it is lowest (0.37) at the lower end of that range.", "The rest of the states lies in shells that aren't named, such as most elements' outer s, or in no orbital, as between the atoms. At the Fermi level it is so large that the named shells are a poor description. Most metals' empty p shells aren't projected on, so their neighbours' counts and shares take in part of that weight.", "The remaining notes are on the crystal's structure and ground state.", "The crystal's relaxation moved far from the starting structure."]}, "run_times": {"this_property": ["Our DFT code, r²SCAN single point with density of states (10 atoms, 378 k-points, 2,112-point k-mesh for the density of states): 41 s on 16 vCPUs (AMD EPYC)."]}}